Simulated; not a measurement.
{"formula": "LaCu6P2", "space_group": "P4/mmm", "property": "optical response and colour of a metal", "method": {"name": "r²SCAN", "program": "dft", "known_error": "In our tests on 21 metals, its reflectance near 633 nm missed the measured one by 4 percentage points in the median, but by 19 to 28 in copper, TiN and AuAl₂, and in an earlier test by 38 in VN."}, "notes": ["The spectrum is that of independent particles, without local fields or spin–orbit coupling. The free electrons' damping isn't calculated, but taken as 0.1 eV. The transitions between bands are smeared by 0.1 eV, and their lifetimes, which would smooth peaks and dips, are left out.", "A reflectance is a flat surface's at normal incidence, and the colour is that of its mirror reflection in daylight. They and ε are means over polarisations. The film is free-standing and has that mean ε, and the sunlight is AM1.5G. The sphere is far smaller than the wavelength, and a value for a range is a mean over photon energy.", "r²SCAN puts the filled d bands of Cu too high, so any transitions from them begin too low, in a true metal by some tenths of an eV. r²SCAN misplaces the f levels of La, so the transitions from or to them are unreliable.", "The lowest plasmon is taken as the first energy at which ε₁ rises through zero with an ε₂ under 2, or under 5 if that zero is sharp. The strongest peak of energy loss can lie far higher. Over 8 eV ε₁ often grazes zero, so the plasmon can be many eV wide, and another zero could have counted. Its energy hasn't been tested against measurement."], "structure": {"cell": {"a": 3.907, "c": 8.626}, "sites": [["La", "1a", 0, 0, 0], ["Cu", "1b", 0, 0, 0.5], ["Cu", "1d", 0.5, 0.5, 0.5], ["Cu", "4i", 0, 0.5, 0.3179], ["P", "2h", 0.5, 0.5, 0.1772]], "relaxed_in": "r²SCAN", "starting_structure": "a calculated one from the Alexandria database"}, "values": {"unscreened_plasma_energy_of_free_electrons_eV": 5.08, "least_unscreened_plasma_energy_over_polarisations_eV": 4.59, "polarisation_of_plasmon_and_onset": "along c", "lowest_plasmon_eV": 15.01, "interband_onset_eV": null, "reflectance_percent": {"450 nm": 46, "550 nm": 50, "633 nm": 52, "650 nm": 53}, "permittivity_at_633_nm": {"ε1": -0.92, "ε2": 15}, "interband_ε2": {"0.5 eV": 26, "0.75 eV": 29, "1 eV": 26, "1.25 eV": 17, "1.5 eV": 18, "2 eV": 14, "3 eV": 11, "5 eV": 6.8}, "plasmonic_quality_−ε1/ε2_at_633_nm": 0.06, "colour_CIELAB": {"L*": 76, "a*": 1, "b*": 4, "C*": 4}, "sunlight_absorbed_by_an_opaque_piece_percent": 43, "daylight_through_a_10_nm_film_percent": 32, "width_of_hyperbolic_range_eV": 0.0, "absorption_of_a_small_sphere_in_water_um2_per_um3": {"400 to 700 nm": 19, "700 to 1350 nm": 6.7}, "mean_interband_ε2_from_800_to_2500_nm": 23}, "ground_state": {"method": "r²SCAN", "program": "dft", "energy_above_hull_meV_per_atom": 28, "magnetic_order": "none"}, "notes_on_the_results": {"notes": ["The free electrons' plasma energy is 5.08 eV (4.6 across c and 5.9 along c). The plasmon is given for light polarised along c, where the crystal conducts best. That polarisation's ε₁ first rises through zero at 3.25 eV, but with an ε₂ of 7.8 that is too damped to count as a plasmon. The lowest zero that is sharp, or has little loss, is the plasmon at 15.01 eV.", "For light polarised along c, the ε₂ of the transitions between bands is already over 1 at 0.3 eV, the lowest energy that is looked at, so no onset is given. A clear window, in which it stays under 1 just above the plasmon, is looked for only where the plasmon lies under 5 eV.", "At 633 nm, by axis, ε is 2.9 + 16i across c and −8.5 + 13i along c. Depending on the polarisation, it reflects 47% across c and 63% along c, a contrast of 16 points.", "The absorption of a small sphere of it in water has no strong, clear peak between 0.5 and 5 eV, but rises to 61 μm² per μm³ by 5 eV. The sphere's plasmon needs ε₁ near −3.5 and a small ε₂.", "From 4.84 eV to 6.91 eV, ε₁ is negative for one polarisation and positive for another, and that is the widest of several such stretches. But to count as hyperbolic it has to be larger in size than ε₂ in both, and no such range is 0.05 eV wide. Within that stretch it comes nearest at 5.40 eV, where ε is 0.73 + 6.3i across c and −0.70 + 6.0i along c."]}, "run_times": {"this_property": ["r²SCAN single point with independent-particle optics (9 atoms, 432 k-points, 123 bands, k·p interpolation between the k-points): 95 s on 4 vCPUs (AMD EPYC)."]}}